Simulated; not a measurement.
{"formula": "K3NaRu2O8", "space_group": "C2/c", "property": "altermagnetism and spin splitting", "method": {"name": "r²SCAN", "program": "dft", "known_error": "Its classing of a given order agreed with a second analysis for all 137 antiferromagnets in our tests, so it is as sure as the calculated order and structure."}, "notes": ["In the calculated order, spins are opposed in all of the Ru–Ru pairs at 4.71 Å and in none at 4.74 Å. The real crystal's pattern can be another.", "The remaining notes are on the crystal's structure and ground state.", "r²SCAN can choose the wrong magnetic order, or give one to a crystal that really has none."], "caution": "The crystal's structure or ground state is in some doubt; see the notes after the results.", "structure": {"cell": {"a": 10.244, "b": 5.958, "c": 15.145, "beta": 91.42}, "sites": [["K", "4e", 0, 0.0672, 0.25], ["K", "8f", 0.1706, 0.4705, 0.9188], ["Na", "4a", 0, 0, 0], ["Ru", "8f", 0.1648, 0.4749, 0.6427], ["O", "8f", 0.0677, 0.2336, 0.6234], ["O", "8f", 0.0836, 0.305, 0.0824], ["O", "8f", 0.1818, 0.4316, 0.2521], ["O", "8f", 0.1851, 0.0481, 0.4128]], "relaxed_in": "r²SCAN", "starting_structure": "a calculated one from the Materials Project"}, "values": {"is_altermagnet": false, "largest_spin_moment_within_a_sphere_μB": 0.79, "best_other_order_less_best_altermagnet_meV_per_magnetic_atom": -6.5}, "ground_state": {"method": "r²SCAN", "program": "dft", "energy_above_hull_meV_per_atom": 21, "magnetic_order": "antiferromagnetic"}, "notes_on_the_results": {"notes": ["It isn't an altermagnet, since a translation takes one spin's atoms to the other's, which makes the two spins' bands the same at every k-point. Of the orders that were searched, the best altermagnet lies 6.5 meV per Ru higher. That compares the best order of each sort on the structure and k-points of the search's rougher runs, and so leaves out what each gains by relaxing.", "The remaining notes are on the crystal's structure and ground state.", "Without a U, the gap in r²SCAN of a compound with moments on an open d shell can be several times too narrow.", "The ground state leaves out spin–orbit coupling, which is strong on Ru, and can change or remove the moments, and with them the order and any gap."]}}